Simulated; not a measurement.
{"formula": "Ba8Ni2Ag", "space_group": "C2/m", "property": "electric field gradients and quadrupole couplings", "method": {"name": "r²SCAN", "program": "our DFT code", "known_error": "These runs use our DFT code's usual PAW data, as the ground state did."}, "notes": ["The gradients are for atoms at rest. Vzz is the tensor's principal value of largest size. A coupling is the size of eQVzz/h, for the isotope's tabulated quadrupole moment Q (Stone, IAEA, INDC(NDS)-0833, 2021). A site's number counts its element's sites in the structure's order.", "The gradients are those of the magnetic state, whose order, uneven filling of the orbitals or slight distortion can give a site a gradient or an asymmetry that the structure's symmetry forbids. Where it makes a site's atoms differ, the largest is given. An NQR line leaves out the hyperfine field of that order, which would split it."], "caution": "Some of these results are doubtful; see the notes after them.", "structure": {"cell": {"a": 14.432, "b": 11.236, "c": 6.678, "beta": 91.96}, "sites": [["Ba", "4i", 0.1827, 0, 0.7314], ["Ba", "4i", 0.3963, 0, 0.2545], ["Ba", "8j", 0.1127, 0.2317, 0.2376], ["Ni", "4i", 0.3895, 0, 0.7559], ["Ag", "2a", 0, 0, 0]], "relaxed_in": "r²SCAN", "starting_structure": "a calculated one from the Alexandria database"}, "values": {"sites": {"Ba1": {"Vzz_1e21_V_per_m2": -8.25, "asymmetry": 0.25, "Vzz_axis": "at 15° to its shortest bond (to Ni)", "isotope": "137Ba", "quadrupole_coupling_size_MHz": 47.1, "highest_NQR_line_MHz": 23.8}, "Ba2": {"Vzz_1e21_V_per_m2": -6.09, "asymmetry": 0.48, "Vzz_axis": "along c (towards a neighbouring Ni)", "isotope": "137Ba", "quadrupole_coupling_size_MHz": 34.8, "highest_NQR_line_MHz": 18.1}, "Ba3": {"Vzz_1e21_V_per_m2": -6.33, "asymmetry": 0.36, "Vzz_axis": "at 30° to its shortest bond (to Ni)", "isotope": "137Ba", "quadrupole_coupling_size_MHz": 36.1, "highest_NQR_line_MHz": 18.4}, "Ni": {"Vzz_1e21_V_per_m2": -3.63, "asymmetry": 0.21, "isotope": "61Ni", "quadrupole_coupling_size_MHz": 14.2, "highest_NQR_line_MHz": 7.17}, "Ag": {"Vzz_1e21_V_per_m2": 3.88, "asymmetry": 0.92}}}, "ground_state": {"method": "r²SCAN", "program": "our DFT code", "energy_above_hull_meV_per_atom": null, "magnetic_order": "ferromagnetic", "kind_of_order_is_decided_in_this_method": false}, "notes_on_the_results": {"notes": ["The gradient at Ni is less sure than the known error says. In our repeats of gradients over 0.3 × 10²¹ V/m² that passed our other checks, our DFT code's and VASP's sizes differed by over a quarter at 17 of 48 sites of Ni, against 4% of the sites of most other elements.", "At Ni and Ag, a coarser mesh of k-points may change the gradient by up to a quarter, or by 0.04 × 10²¹ V/m² where it is small.", "Where the asymmetry is near 1, Vzz's sign and axis say little.", "The remaining notes are on the crystal's structure and ground state.", "The magnetic order is undecided, since no order with opposed spins was tried. DFT often gives a metal weak moments that the real one lacks, so this one's may not be real.", "We don't give the energy above the hull, which is in doubt."]}, "run_times": {"this_property": ["Our DFT code, r²SCAN single point with electric field gradients (11 atoms, 336 k-points, spin-polarised): 6.5 min on 16 vCPUs (Intel Xeon).", "Our DFT code, r²SCAN single point with electric field gradients on a coarser k-mesh as a check (11 atoms, 192 k-points, spin-polarised): 5.4 min on 16 vCPUs (Intel Xeon).", "Together these used 3.2 vCPU-hours."]}}